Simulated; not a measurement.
{"pair": "V–Rh", "atomic_numbers": [23, 45], "series": ["Short-range repulsion between V and another atom", "Short-range repulsion between Rh and another atom"], "about": "The energy of two neutral atoms as they're pushed together, over that of the separate atoms in the same method. It sets how an ion scatters and slows in plasma etching, sputtering and implantation. Each value is that of the lowest electronic state found with the nuclei at rest. A real collision can be too fast to stay in that state, and can eject electrons, and in a solid the neighbours change the last few eV.", "method": "All-electron calculations in PySCF, spin-unrestricted, with scalar relativity (spin-free X2C), Gaussian nuclei, density fitting and no spin–orbit coupling. The basis is Dyall's uncontracted all-electron triple-zeta one, to which we added even-tempered diffuse functions, and d and f functions in its gaps. It has no counterpoise correction. Of the functionals, r²SCAN is the main one, and only ωB97M-V has a term for dispersion.", "search": "At each distance r²SCAN searched the spins and the numbers of filled σ, π, δ and φ orbitals, in the like double-zeta basis, with real orbitals and the symmetry C2v. It moved one electron at a time, tried the neighbouring distances' configurations and orbitals, and tried opposite spins on the two atoms. The other methods ranked up to twelve of its configurations within 2 eV of its lowest, in that basis. Its own lowest few and each of theirs were then run in the triple-zeta basis, where each method gives its lowest. They all start from r²SCAN's orbitals, so they can miss a state that it puts higher or lacks, as where Hartree–Fock would part the two spins further, or slide into another of the same symmetry. No solution's stability was tested, so one may be a saddle point, and too high. For each free atom, up to eight within 2 eV were run in every method. A d-block atom was also run from every high-spin filling of its s and d orbitals, and of their hybrids. Under about 100 eV, Hartree–Fock then made a like search of its own for the pair, and gives the lower of its two results. MP2 and CCSD(T) weren't run on that search's states.", "correlated_methods": "CCSD(T) is unrestricted MP2 in the triple-zeta basis, plus the difference between CCSD(T) and MP2 in the double-zeta one, without its highest empty orbitals. For the pair it's the lowest over the configurations that are lowest in r²SCAN, ωB97M-V or MP2. A run with an amplitude over 0.6 has broken down, and isn't counted, for the pair or for an atom. CCSD(T) also needs the same Hartree–Fock determinant in both bases. So under 100 eV it isn't given where a jump in the difference between their MP2 correlation energies suggests otherwise, as at about 0.2% of points. MP2 and CCSD(T) correlate the outer 30 of the 68 electrons, and are given only at distances where a gap still lies between those and the rest. In MP2 tests of four heavy pairs that freeze shallow shells, that raised the repulsion by up to 4% at 20 to 110 eV, and by up to 16% at a few eV.", "formulas": "ZBL, Kr–C and Molière aren't calculations of this pair. They're the general screened Coulomb formulas that simulators of sputtering and implantation use, with the last two on Firsov's screening length, as in SDTrimSP's manual (Mutzke et al., report IPP 2019-02).", "numerical_checks": "A sample of 89 pairs was searched again, about twice as widely. Atoms with open d shells are the hardest to search, and there is one such atom in 39 of those pairs, and two in 14. Of the sample's 1845 distances, the second search was over 0.05 eV lower at 5 (at worst by 0.08 eV, for Mg–La at 2.2 Å, or 4% of its energy of 2.11 eV), and the first at 4 (at worst by 0.12 eV, for Br–Zr at 2 Å, or 7.1% of its energy of -1.67 eV). At 24 test geometries of 12 pairs, a much finer grid, exact integrals on the same density, and dropping fewer nearly dependent functions each moved r²SCAN's repulsion by at most 0.004 eV, and at most 0.7%.", "lab_check": "This sort of pair hasn't been checked against measurements, which we have only for pairs of noble gases. Pairs of noble gases missed our check against 26 curves of 14 pairs, which were fitted to the scattering of fast beams between 1954 and 1974, and mostly come from one review (Leonas, Sov. Phys. Usp. 15, 266 (1973)). At the middles of those curves, from 0.4 to 78 eV, r²SCAN's closest approach is off by a mean 5.4% (the mark was 5%, the signed mean is +3.7% and the worst 13%), CCSD(T)'s by 5.4% and the ZBL formula's by 9.7%. In its changes between pairs, of a mean 0.61 Å, r²SCAN is off by 21% (the mark was a third), with the right sign in 219 of the 222 over 0.1 Å.", "doubts": ["CCSD(T) puts the free V atom's configuration that is lowest in r²SCAN 0.3 eV over another. So the two methods' curves end in unlike atoms, and r²SCAN's last few eV are less sure, as are the formulas' errors against them.", "Some of these results are doubtful; see the notes after them."], "free_atoms_in_r²SCAN": {"V": {"spin": 5, "highest_filled_level_eV": -2.8, "spin_in_other_methods": {"ωB97M-V": 3, "Hartree–Fock": 3, "CCSD(T)": 3}}, "Rh": {"spin": 3, "highest_filled_level_eV": -4.94, "spin_in_other_methods": {"LDA": 1, "MP2": 1}}}, "energies_eV": [{"distance_Å": 0.25, "r²SCAN": 10581.0, "LDA": 10556.2, "PBE0": 10575.1, "ωB97M-V": 10580.2, "Hartree–Fock": 10591.2, "ZBL": 10685.1, "Kr–C": 10453.2, "Molière": 10483.0}, {"distance_Å": 0.3, "r²SCAN": 6939.2, "LDA": 6918.8, "PBE0": 6935.0, "ωB97M-V": 6938.6, "Hartree–Fock": 6950.5, "MP2": 6944.7, "CCSD(T)": 6946.2, "ZBL": 6917.2, "Kr–C": 6807.8, "Molière": 7076.9}, {"distance_Å": 0.35, "r²SCAN": 4643.8, "LDA": 4627.5, "PBE0": 4641.0, "ωB97M-V": 4643.5, "Hartree–Fock": 4653.4, "MP2": 4646.5, "CCSD(T)": 4648.3, "ZBL": 4675.0, "Kr–C": 4617.6, "Molière": 4999.3}, {"distance_Å": 0.4, "r²SCAN": 3241.5, "LDA": 3227.7, "PBE0": 3239.6, "ωB97M-V": 3241.6, "Hartree–Fock": 3251.4, "MP2": 3242.9, "CCSD(T)": 3245.4, "ZBL": 3267.6, "Kr–C": 3231.0, "Molière": 3646.0}, {"distance_Å": 0.45, "r²SCAN": 2329.3, "LDA": 2317.0, "PBE0": 2327.7, "ωB97M-V": 2329.5, "Hartree–Fock": 2337.9, "MP2": 2330.5, "CCSD(T)": 2332.6, "ZBL": 2346.4, "Kr–C": 2317.9, "Molière": 2720.6}, {"distance_Å": 0.5, "r²SCAN": 1713.1, "LDA": 1702.6, "PBE0": 1711.7, "ωB97M-V": 1713.6, "Hartree–Fock": 1720.3, "MP2": 1714.8, "CCSD(T)": 1716.3, "ZBL": 1722.6, "Kr–C": 1697.6, "Molière": 2064.8}, {"distance_Å": 0.6, "r²SCAN": 970.1, "LDA": 961.9, "PBE0": 969.3, "ωB97M-V": 970.7, "Hartree–Fock": 976.6, "MP2": 970.6, "CCSD(T)": 972.7, "ZBL": 977.9, "Kr–C": 957.4, "Molière": 1232.6}, {"distance_Å": 0.7, "r²SCAN": 533.7, "LDA": 527.7, "PBE0": 532.8, "ωB97M-V": 533.7, "Hartree–Fock": 538.1, "MP2": 532.6, "CCSD(T)": 534.2, "ZBL": 584.9, "Kr–C": 568.7, "Molière": 760.2}, {"distance_Å": 0.8, "r²SCAN": 299.4, "LDA": 294.8, "PBE0": 299.0, "ωB97M-V": 299.6, "Hartree–Fock": 304.0, "MP2": 297.9, "CCSD(T)": 299.8, "ZBL": 363.7, "Kr–C": 351.3, "Molière": 479.5}, {"distance_Å": 0.9, "r²SCAN": 173.6, "LDA": 169.8, "PBE0": 173.5, "ωB97M-V": 174.0, "Hartree–Fock": 178.8, "MP2": 171.7, "CCSD(T)": 174.0, "ZBL": 233.0, "Kr–C": 223.4, "Molière": 307.4}, {"distance_Å": 1.0, "r²SCAN": 102.8, "LDA": 99.23, "PBE0": 102.8, "ωB97M-V": 103.2, "Hartree–Fock": 108.7, "MP2": 100.5, "CCSD(T)": 103.1, "ZBL": 153.0, "Kr–C": 145.3, "Molière": 199.6}, {"distance_Å": 1.1, "r²SCAN": 60.31, "LDA": 56.96, "PBE0": 60.45, "ωB97M-V": 60.77, "Hartree–Fock": 66.6, "MP2": 58.02, "CCSD(T)": 60.6, "ZBL": 102.7, "Kr–C": 96.12, "Molière": 130.9}, {"distance_Å": 1.2, "r²SCAN": 34.33, "LDA": 30.97, "PBE0": 34.63, "ωB97M-V": 34.86, "Hartree–Fock": 41.0, "MP2": 31.39, "CCSD(T)": 34.41, "ZBL": 70.15, "Kr–C": 64.43, "Molière": 86.61}, {"distance_Å": 1.3, "r²SCAN": 18.23, "LDA": 14.91, "PBE0": 18.65, "ωB97M-V": 18.89, "Hartree–Fock": 25.24, "MP2": 14.88, "ZBL": 48.76, "Kr–C": 43.63, "Molière": 57.69}, {"distance_Å": 1.4, "r²SCAN": 8.501, "LDA": 5.259, "PBE0": 8.88, "ωB97M-V": 9.145, "Hartree–Fock": 15.47, "MP2": 5.103, "CCSD(T)": 8.569, "ZBL": 34.41, "Kr–C": 29.8, "Molière": 38.65}, {"distance_Å": 1.5, "r²SCAN": 2.756, "LDA": -0.367, "PBE0": 3.165, "ωB97M-V": 3.408, "Hartree–Fock": 9.796, "MP2": -0.527, "CCSD(T)": 2.711, "ZBL": 24.63, "Kr–C": 20.48, "Molière": 26.03}, {"distance_Å": 1.6, "r²SCAN": -0.525, "LDA": -3.521, "PBE0": -0.051, "ωB97M-V": 0.168, "Hartree–Fock": 6.582, "MP2": -2.942, "CCSD(T)": -0.577, "ZBL": 17.86, "Kr–C": 14.16, "Molière": 17.61}, {"distance_Å": 1.8, "r²SCAN": -3.086, "LDA": -5.888, "PBE0": -2.546, "ωB97M-V": -2.369, "Hartree–Fock": 3.469, "MP2": -4.897, "CCSD(T)": -3.125, "ZBL": 9.726, "Kr–C": 6.857, "Molière": 8.15}], "closest_approach": {"about": "The turning point of a head-on collision with that energy in the centre-of-mass frame, by interpolating each method's energies.", "values": [{"energy_eV": 1, "distance_Å": {"r²SCAN": 1.545, "LDA": 1.47, "PBE0": 1.559, "ωB97M-V": 1.567, "MP2": 1.464, "CCSD(T)": 1.544, "ZBL": 2.668, "Kr–C": 2.348, "Molière": 2.36}, "formulas'_errors_in_%_of_r²SCAN's_distance": {"ZBL": 72.6, "Kr–C": 52.0, "Molière": 52.7}, "of_the_methods_but_Hartree–Fock": {"spread_in_%_of_r²SCAN's_distance": 6.6, "against_ZBL": "all stop the atoms closer together"}}, {"energy_eV": 3, "distance_Å": {"r²SCAN": 1.494, "LDA": 1.434, "PBE0": 1.504, "ωB97M-V": 1.51, "MP2": 1.43, "CCSD(T)": 1.493, "ZBL": 2.227, "Kr–C": 2.033, "Molière": 2.064}, "formulas'_errors_in_%_of_r²SCAN's_distance": {"ZBL": 49.0, "Kr–C": 36.0, "Molière": 38.1}, "of_the_methods_but_Hartree–Fock": {"spread_in_%_of_r²SCAN's_distance": 5.3, "against_ZBL": "all stop the atoms closer together"}}, {"energy_eV": 10, "distance_Å": {"r²SCAN": 1.381, "LDA": 1.344, "PBE0": 1.385, "ωB97M-V": 1.389, "Hartree–Fock": 1.495, "MP2": 1.343, "CCSD(T)": 1.381, "ZBL": 1.791, "Kr–C": 1.695, "Molière": 1.747}, "formulas'_errors_in_%_of_r²SCAN's_distance": {"ZBL": 29.7, "Kr–C": 22.8, "Molière": 26.5}, "of_the_methods_but_Hartree–Fock": {"spread_in_%_of_r²SCAN's_distance": 3.3, "against_ZBL": "all stop the atoms closer together"}}, {"energy_eV": 30, "distance_Å": {"r²SCAN": 1.222, "LDA": 1.205, "PBE0": 1.224, "ωB97M-V": 1.226, "Hartree–Fock": 1.264, "MP2": 1.207, "CCSD(T)": 1.223, "ZBL": 1.441, "Kr–C": 1.398, "Molière": 1.464}, "formulas'_errors_in_%_of_r²SCAN's_distance": {"ZBL": 17.8, "Kr–C": 14.4, "Molière": 19.8}, "of_the_methods_but_Hartree–Fock": {"spread_in_%_of_r²SCAN's_distance": 1.7, "against_ZBL": "all stop the atoms closer together"}}, {"energy_eV": 100, "distance_Å": {"r²SCAN": 1.005, "LDA": 0.999, "PBE0": 1.005, "ωB97M-V": 1.006, "Hartree–Fock": 1.017, "MP2": 1.001, "CCSD(T)": 1.006, "ZBL": 1.107, "Kr–C": 1.09, "Molière": 1.165}, "formulas'_errors_in_%_of_r²SCAN's_distance": {"ZBL": 10.1, "Kr–C": 8.5, "Molière": 15.9}, "of_the_methods_but_Hartree–Fock": {"spread_in_%_of_r²SCAN's_distance": 0.7, "against_ZBL": "all stop the atoms closer together"}}, {"energy_eV": 300, "distance_Å": {"r²SCAN": 0.8, "LDA": 0.797, "PBE0": 0.799, "ωB97M-V": 0.8, "Hartree–Fock": 0.802, "MP2": 0.799, "CCSD(T)": 0.8, "ZBL": 0.842, "Kr–C": 0.834, "Molière": 0.906}, "formulas'_errors_in_%_of_r²SCAN's_distance": {"ZBL": 5.4, "Kr–C": 4.3, "Molière": 13.2}, "of_the_methods_but_Hartree–Fock": {"spread_in_%_of_r²SCAN's_distance": 0.4, "against_ZBL": "all stop the atoms closer together"}}, {"energy_eV": 1000, "distance_Å": {"r²SCAN": 0.595, "LDA": 0.593, "PBE0": 0.595, "ωB97M-V": 0.595, "Hartree–Fock": 0.596, "MP2": 0.595, "CCSD(T)": 0.595, "ZBL": 0.596, "Kr–C": 0.592, "Molière": 0.643}, "formulas'_errors_in_%_of_r²SCAN's_distance": {"ZBL": 0.2, "Kr–C": -0.5, "Molière": 8.0}, "of_the_methods_but_Hartree–Fock": {"spread_in_%_of_r²SCAN's_distance": 0.3, "against_ZBL": "all stop the atoms closer together"}}, {"energy_eV": 3000, "distance_Å": {"r²SCAN": 0.4114, "LDA": 0.4107, "PBE0": 0.4113, "ωB97M-V": 0.4114, "Hartree–Fock": 0.4118, "MP2": 0.4114, "CCSD(T)": 0.4116, "ZBL": 0.4125, "Kr–C": 0.4109, "Molière": 0.4329}, "formulas'_errors_in_%_of_r²SCAN's_distance": {"ZBL": 0.3, "Kr–C": -0.1, "Molière": 5.2}, "of_the_methods_but_Hartree–Fock": {"spread_in_%_of_r²SCAN's_distance": 0.2, "against_ZBL": "all stop the atoms closer together"}}]}, "momentum_transfer_cross_section": {"about": "The classical scattering integral of 1 − cos θ over the impact area, at that energy in the centre-of-mass frame, by our own quadrature. A calculated curve counts only where it's positive, so the pair's attraction is left out. The nuclear stopping is the energy that the moving atom loses to one at rest, integrated over the impact area, and so is that area times half its loss in a head-on collision. It's for the elements' mean masses, and leaves out electronic stopping.", "values": [{"energy_eV": 100, "area_Å²": {"r²SCAN": 3.64, "LDA": 3.58, "PBE0": 3.64, "ωB97M-V": 3.64, "MP2": 3.61, "CCSD(T)": 3.64, "ZBL": 4.52, "Kr–C": 4.36, "Molière": 4.91}, "formulas'_errors_in_%_of_r²SCAN's_area": {"ZBL": 24.1, "Kr–C": 19.9, "Molière": 34.9}, "nuclear_stopping": {"V on Rh": {"energy_in_the_laboratory_eV": 150, "eV_Å²": {"r²SCAN": 241.0, "ZBL": 299.0}}, "Rh on V": {"energy_in_the_laboratory_eV": 302, "eV_Å²": {"r²SCAN": 487.0, "ZBL": 604.0}}}}, {"energy_eV": 300, "area_Å²": {"r²SCAN": 2.37, "LDA": 2.35, "PBE0": 2.36, "ωB97M-V": 2.37, "MP2": 2.36, "CCSD(T)": 2.37, "ZBL": 2.69, "Kr–C": 2.64, "Molière": 3.07}, "formulas'_errors_in_%_of_r²SCAN's_area": {"ZBL": 13.7, "Kr–C": 11.4, "Molière": 29.9}, "nuclear_stopping": {"V on Rh": {"energy_in_the_laboratory_eV": 449, "eV_Å²": {"r²SCAN": 470.0, "ZBL": 534.0}}, "Rh on V": {"energy_in_the_laboratory_eV": 906, "eV_Å²": {"r²SCAN": 950.0, "ZBL": 1080.0}}}}, {"energy_eV": 1000, "area_Å²": {"r²SCAN": 1.35, "LDA": 1.35, "PBE0": 1.35, "ωB97M-V": 1.35, "MP2": 1.36, "CCSD(T)": 1.36, "ZBL": 1.4, "Kr–C": 1.38, "Molière": 1.64}, "formulas'_errors_in_%_of_r²SCAN's_area": {"ZBL": 3.5, "Kr–C": 2.0, "Molière": 21.1}, "nuclear_stopping": {"V on Rh": {"energy_in_the_laboratory_eV": 1495, "eV_Å²": {"r²SCAN": 897.0, "ZBL": 928.0}}, "Rh on V": {"energy_in_the_laboratory_eV": 3020, "eV_Å²": {"r²SCAN": 1810.0, "ZBL": 1880.0}}}}, {"energy_eV": 3000, "area_Å²": {"r²SCAN": 0.705, "LDA": 0.702, "PBE0": 0.704, "ωB97M-V": 0.705, "MP2": 0.705, "CCSD(T)": 0.706, "ZBL": 0.704, "Kr–C": 0.697, "Molière": 0.802}, "formulas'_errors_in_%_of_r²SCAN's_area": {"ZBL": -0.2, "Kr–C": -1.1, "Molière": 13.8}, "nuclear_stopping": {"V on Rh": {"energy_in_the_laboratory_eV": 4485, "eV_Å²": {"r²SCAN": 1400.0, "ZBL": 1400.0}}, "Rh on V": {"energy_in_the_laboratory_eV": 9060, "eV_Å²": {"r²SCAN": 2830.0, "ZBL": 2820.0}}}}]}, "electronic_states": {"about": "In r²SCAN. The screening is the energy as a share of the bare nuclei's repulsion. The spin is the excess of electrons with one spin over those with the other, or 2S. Where S² is well over S(S + 1), the determinant mixes several spin states, and its spin needn't be the true ground state's. Other methods' spins are given where their lowest configuration's differs. A dipole is positive if the second atom's end is. The next configuration's energy is over the lowest's, and is given only where one that was run lies within 1 eV. It has to differ in its numbers of σ, π, δ or φ electrons, or of doubly filled orbitals.", "values": [{"distance_Å": 0.25, "screening": 0.177, "electrons": "28 σ, 28 π, 12 δ", "spin": 0, "S²": 0.0, "highest_filled_level_eV": -4.39, "dipole_D": -0.08, "starts_tried": 4}, {"distance_Å": 0.3, "screening": 0.14, "electrons": "28 σ, 28 π, 12 δ", "spin": 0, "S²": 0.0, "highest_filled_level_eV": -7.58, "dipole_D": 1.09, "starts_tried": 5}, {"distance_Å": 0.35, "screening": 0.109, "electrons": "28 σ, 28 π, 12 δ", "spin": 0, "S²": 0.0, "highest_filled_level_eV": -6.7, "dipole_D": -0.36, "starts_tried": 6}, {"distance_Å": 0.4, "screening": 0.087, "electrons": "28 σ, 28 π, 12 δ", "spin": 0, "S²": 0.0, "highest_filled_level_eV": -5.44, "dipole_D": -1.99, "starts_tried": 10}, {"distance_Å": 0.45, "screening": 0.0703, "electrons": "28 σ, 28 π, 12 δ", "spin": 0, "S²": 0.0, "highest_filled_level_eV": -2.94, "dipole_D": -3.73, "spin_in_other_methods": {"Hartree–Fock": 2}, "next_configuration_eV": 0.88, "starts_tried": 15}, {"distance_Å": 0.5, "screening": 0.0575, "electrons": "29 σ, 28 π, 11 δ", "spin": 2, "S²": 2.0, "highest_filled_level_eV": -3.04, "dipole_D": 1.85, "spin_in_other_methods": {"Hartree–Fock": 4}, "next_configuration_eV": 0.14, "starts_tried": 23}, {"distance_Å": 0.6, "screening": 0.0391, "electrons": "29 σ, 29 π, 10 δ", "spin": 4, "S²": 6.01, "highest_filled_level_eV": -3.07, "dipole_D": -2.56, "spin_in_other_methods": {"LDA": 2, "ωB97M-V": 2, "CCSD(T)": 2}, "next_configuration_eV": 0.21, "starts_tried": 26}, {"distance_Å": 0.7, "screening": 0.0251, "electrons": "30 σ, 30 π, 8 δ", "spin": 2, "S²": 2.03, "highest_filled_level_eV": -3.85, "dipole_D": -2.11, "next_configuration_eV": 0.5, "starts_tried": 21}, {"distance_Å": 0.8, "screening": 0.0161, "electrons": "30 σ, 30 π, 8 δ", "spin": 2, "S²": 2.04, "highest_filled_level_eV": -3.94, "dipole_D": -2.03, "next_configuration_eV": 0.79, "starts_tried": 19}, {"distance_Å": 0.9, "screening": 0.0105, "electrons": "30 σ, 30 π, 8 δ", "spin": 2, "S²": 2.05, "highest_filled_level_eV": -4.11, "dipole_D": -2.25, "next_configuration_eV": 0.55, "starts_tried": 18}, {"distance_Å": 1.0, "screening": 0.0069, "electrons": "30 σ, 29 π, 9 δ", "spin": 2, "S²": 2.03, "highest_filled_level_eV": -2.91, "dipole_D": -2.51, "next_configuration_eV": 0.08, "starts_tried": 21}, {"distance_Å": 1.1, "screening": 0.00445, "electrons": "30 σ, 29 π, 9 δ", "spin": 2, "S²": 2.04, "highest_filled_level_eV": -3.3, "dipole_D": -2.55, "next_configuration_eV": 0.24, "starts_tried": 22}, {"distance_Å": 1.2, "screening": 0.00276, "electrons": "31 σ, 28 π, 9 δ", "spin": 2, "S²": 2.01, "highest_filled_level_eV": -3.27, "dipole_D": -0.96, "next_configuration_eV": 0.03, "starts_tried": 34}, {"distance_Å": 1.3, "screening": 0.00159, "electrons": "31 σ, 28 π, 9 δ", "spin": 2, "S²": 2.01, "highest_filled_level_eV": -3.17, "dipole_D": -1.48, "next_configuration_eV": 0.25, "starts_tried": 35}, {"distance_Å": 1.4, "screening": 0.000799, "electrons": "30 σ, 28 π, 10 δ", "spin": 2, "S²": 2.04, "highest_filled_level_eV": -3.02, "dipole_D": -1.67, "next_configuration_eV": 0.25, "starts_tried": 33}, {"distance_Å": 1.5, "screening": 0.000277, "electrons": "30 σ, 28 π, 10 δ", "spin": 2, "S²": 2.19, "highest_filled_level_eV": -2.66, "dipole_D": -1.54, "next_configuration_eV": 0.43, "starts_tried": 32}, {"distance_Å": 1.6, "screening": -5.63e-05, "electrons": "30 σ, 28 π, 10 δ", "spin": 2, "S²": 2.2, "highest_filled_level_eV": -2.91, "dipole_D": -1.45, "spin_in_other_methods": {"MP2": 0}, "next_configuration_eV": 0.61, "starts_tried": 33}, {"distance_Å": 1.8, "screening": -0.000373, "electrons": "30 σ, 28 π, 10 δ", "spin": 2, "S²": 2.22, "highest_filled_level_eV": -3.38, "dipole_D": -1.44, "spin_in_other_methods": {"MP2": 0}, "next_configuration_eV": 0.56, "starts_tried": 33}]}, "convergence_with_the_basis": [{"distance_Å": 0.4, "r²SCAN_eV": {"double_zeta": 3276.6, "triple_zeta": 3241.5, "quadruple_zeta": 3237.5}, "triple_over_quadruple_in_%": 0.1}, {"distance_Å": 0.8, "r²SCAN_eV": {"double_zeta": 306.6, "triple_zeta": 299.4, "quadruple_zeta": 298.4}, "triple_over_quadruple_in_%": 0.3}, {"distance_Å": 1.2, "r²SCAN_eV": {"double_zeta": 35.24, "triple_zeta": 34.33, "quadruple_zeta": 34.19}, "triple_over_quadruple_in_%": 0.4}, {"distance_Å": 1.5, "r²SCAN_eV": {"double_zeta": 2.932, "triple_zeta": 2.756, "quadruple_zeta": 2.758}, "triple_over_quadruple_in_%": -0.1}], "against_VASP": {"about": "How close VASP's PAW files can come. These are other runs than those above: r²SCAN without spin and with Fermi smearing of 0.3 eV, for the pair and its atoms, so that both codes treat spin and occupations alike. The values are free energies. VASP had its PBE-made files, a cubic box of 11 Å and the stated cutoff. Its error is against PySCF with all electrons, and includes those of its frozen cores, its overlapping spheres, its cutoff and its box, and that of PySCF's basis. The box's reached 3.5% in tests with Cs, at 3 eV. VASP's error is given as a percentage only where the all-electron repulsion is over 3 eV. A null is a run that didn't converge or finish, as VASP's may not where its spheres overlap far.", "values": [{"distance_Å": 0.9, "all_electrons_eV": 170.9, "VASP_eV": {"V and Rh at 400 eV": 35.62, "V_pv and Rh_pv at 400 eV": 208.8, "V_sv_GW and Rh_sv_GW at 900 eV": 227.5}, "error_in_%": {"V and Rh at 400 eV": -79.1, "V_pv and Rh_pv at 400 eV": 22.2, "V_sv_GW and Rh_sv_GW at 900 eV": 33.2}}, {"distance_Å": 1.0, "all_electrons_eV": 99.68, "VASP_eV": {"V and Rh at 400 eV": 15.3, "V_pv and Rh_pv at 400 eV": 123.1, "V_sv_GW and Rh_sv_GW at 900 eV": 125.0}, "error_in_%": {"V and Rh at 400 eV": -84.6, "V_pv and Rh_pv at 400 eV": 23.5, "V_sv_GW and Rh_sv_GW at 900 eV": 25.4}}, {"distance_Å": 1.1, "all_electrons_eV": 57.32, "VASP_eV": {"V and Rh at 400 eV": 4.584, "V_pv and Rh_pv at 400 eV": 71.52, "V_sv_GW and Rh_sv_GW at 900 eV": 67.13}, "error_in_%": {"V and Rh at 400 eV": -92.0, "V_pv and Rh_pv at 400 eV": 24.8, "V_sv_GW and Rh_sv_GW at 900 eV": 17.1}}, {"distance_Å": 1.2, "all_electrons_eV": 31.33, "VASP_eV": {"V and Rh at 400 eV": -0.517, "V_pv and Rh_pv at 400 eV": 40.62, "V_sv_GW and Rh_sv_GW at 900 eV": 35.15}, "error_in_%": {"V and Rh at 400 eV": -101.6, "V_pv and Rh_pv at 400 eV": 29.6, "V_sv_GW and Rh_sv_GW at 900 eV": 12.2}}, {"distance_Å": 1.3, "all_electrons_eV": 15.38, "VASP_eV": {"V and Rh at 400 eV": -2.728, "V_pv and Rh_pv at 400 eV": 21.69, "V_sv_GW and Rh_sv_GW at 900 eV": 16.89}, "error_in_%": {"V and Rh at 400 eV": -117.7, "V_pv and Rh_pv at 400 eV": 41.0, "V_sv_GW and Rh_sv_GW at 900 eV": 9.8}}, {"distance_Å": 1.4, "all_electrons_eV": 5.791, "VASP_eV": {"V and Rh at 400 eV": -3.667, "V_pv and Rh_pv at 400 eV": 10.06, "V_sv_GW and Rh_sv_GW at 900 eV": 6.332}, "error_in_%": {"V and Rh at 400 eV": -163.3, "V_pv and Rh_pv at 400 eV": 73.7, "V_sv_GW and Rh_sv_GW at 900 eV": 9.3}}, {"distance_Å": 1.5, "all_electrons_eV": 0.197, "VASP_eV": {"V and Rh at 400 eV": -4.29, "V_pv and Rh_pv at 400 eV": 2.987, "V_sv_GW and Rh_sv_GW at 900 eV": 0.377}}, {"distance_Å": 1.6, "all_electrons_eV": -2.926, "VASP_eV": {"V and Rh at 400 eV": -4.921, "V_pv and Rh_pv at 400 eV": -1.213, "V_sv_GW and Rh_sv_GW at 900 eV": -2.857}}, {"distance_Å": 1.8, "all_electrons_eV": -5.292, "VASP_eV": {"V and Rh at 400 eV": -5.758, "V_pv and Rh_pv at 400 eV": -4.784, "V_sv_GW and Rh_sv_GW at 900 eV": -5.269}}, {"distance_Å": 2.0, "all_electrons_eV": -5.406, "VASP_eV": {"V and Rh at 400 eV": -5.599, "V_pv and Rh_pv at 400 eV": -5.28, "V_sv_GW and Rh_sv_GW at 900 eV": -5.396}}, {"distance_Å": 2.2, "all_electrons_eV": null, "VASP_eV": {"V and Rh at 400 eV": -4.837, "V_pv and Rh_pv at 400 eV": -4.706, "V_sv_GW and Rh_sv_GW at 900 eV": -4.735}}]}, "notes_on_the_results": {"doubts": ["At 0.6, 1.4, 1.5, 1.6, 1.8 Å a coupled-cluster amplitude is over 0.25, so one determinant describes the pair poorly, and MP2 and CCSD(T) are less sure there.", "At 1.4, 1.5, 1.6, 1.8 Å MP2 is over 1.5 eV and over 10% from CCSD(T), so its second order isn't enough there."]}, "run_times": ["a free atom's levels in PySCF, in r²SCAN and then Hartree–Fock, to choose its frozen core, 2 runs (1 atoms): 5 to 23 s each on 16 vCPUs (AMD EPYC).", "all-electron runs of a free atom in PySCF: a search of its configurations in r²SCAN, and then LDA, PBE0, ωB97M-V, Hartree–Fock, MP2 and CCSD(T), 2 runs (1 atoms): 159 to 179 s each on 16 vCPUs (AMD EPYC, Intel Xeon).", "all-electron runs of the pair at each distance in PySCF: a search of its configurations in r²SCAN, and then LDA, PBE0, ωB97M-V, Hartree–Fock, MP2 and CCSD(T) (2 atoms): 12,426 s on 32 vCPUs (Intel Xeon).", "a search of the pair's configurations, in all-electron Hartree–Fock in PySCF (2 atoms): 2,043 s on 16 vCPUs (Intel Xeon).", "all-electron runs of a free atom in PySCF, from each high-spin filling of its s and d orbitals: r²SCAN, LDA, PBE0, ωB97M-V, Hartree–Fock, MP2 and CCSD(T), 2 runs (1 atoms): 87 to 159 s each on 16 vCPUs (AMD EPYC, Intel Xeon).", "all-electron r²SCAN single points without spin in PySCF, of the pair and its atoms (2 atoms): 343 s on 16 vCPUs (Intel Xeon)."]}